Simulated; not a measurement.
{"formula": "CdGa4As4S", "space_group": "R3m", "property": "point defect", "of": {"defect": "N on S's site"}, "method": {"name": "r²SCAN supercell at one k-point, searched from several starting structures in PBEsol, corrected for its size, and set against HSE06's band edges", "program": "VASP 6.6.1, with our DFT code for the band edges and the permittivity, and pydefect 0.10.1 for the correction", "known_error": "Twenty-four acceptors' levels were 0.26 eV from measured ones on average, and mostly too deep; formation energies were 0.5 eV off for Schottky and Frenkel pairs, nearly all in halides, and a like calculation of neutral oxygen vacancies was 0.8 eV off."}, "notes": ["Charges from +1 to −1 were calculated, in a supercell of 70 atoms whose images lie 10.6 Å apart. There, at one mean-value k-point, away from Γ, VASP relaxed eight defect structures with PBEsol, and then, with r²SCAN, the best at each charge that the defect held. A relaxation stops, often at its first step in the second functional, once it is predicted to gain under 4 meV more in the first or 8 meV in the second, and that gain is counted. One that runs out of steps may have up to 50 meV left. The size correction (after Kumagai and Oba) uses a static permittivity of 12.7 to 13.0 by axis.", "N₂ is taken as no richer than at 1000 K and 1 bar, and all else is at 0 K.", "Only the nearest neighbours are listed, so longer bonds may be left out."], "caution": "Some of these results are doubtful; see the notes after them.", "values": {"host_band_gap_eV": 1.24, "stable_charges": [0, -1], "transition_levels": [{"charges": "0/-1", "above_valence_band_eV": 0.04, "below_conduction_band_eV": 1.2, "kind": "shallow acceptor"}], "formation_energy_with_fermi_level_at_valence_band_top_eV": {"0": 2.0, "-1": 2.04}, "formation_energy_with_fermi_level_in_mid_gap_eV": 1.42, "growth_for_these_energies": {"favours_the_defect": "most", "chemical_potentials_from_elements_at_0_K_eV": {"N": -1.03, "S": -1.62}, "in_equilibrium_with": ["the phases into which the crystal would decompose, in its place", "elemental Cd", "N₂ gas at 1000 K and 1 bar", "solid GaAs from the Materials Project"]}}, "structure": {"cell": {"a": 4.02, "c": 49.762}, "sites": [["Cd", "3a", 0, 0, 0], ["Ga", "3a", 0, 0, 0.1997], ["Ga", "3a", 0, 0, 0.4016], ["Ga", "3a", 0, 0, 0.5984], ["Ga", "3a", 0, 0, 0.8006], ["As", "3a", 0, 0, 0.0521], ["As", "3a", 0, 0, 0.2492], ["As", "3a", 0, 0, 0.4512], ["As", "3a", 0, 0, 0.8502], ["S", "3a", 0, 0, 0.6447]], "relaxed_in": "r²SCAN", "starting_structure": "a calculated one from the Materials Project"}, "ground_state": {"method": "r²SCAN", "program": "our DFT code", "energy_above_hull_meV_per_atom": 7, "magnetic_order": "none"}, "notes_on_the_results": {"notes": ["Aligned by the mean electrostatic potential, HSE06's valence-band top lies 0.17 eV below r²SCAN's, and its conduction-band bottom 0.22 eV above r²SCAN's, whose gap is 0.85 eV with the supercell's settings. Unless it is said below, a deep level stays put while those edges move, so its depth changes by that edge's shift.", "The level (0/−1) is shallow: no deeper state of its hole was found by a search that began in PBEsol, and a hydrogen-like model with a calculated band mass of 0.44 free-electron masses binds it by roughly 0.036 eV.", "At a charge of −1, it has 1 Ga at 1.89 Å and 3 Cd at 2.21 Å, where S had 1 Ga at 2.30 Å and 3 Cd at 2.56 Å.", "These energies put the crystal 7 meV per atom above its competing phases of other formulas, which is within the functional's error, so it is taken as level with them, which narrows the chemical potentials' range or fixes them.", "With the Fermi level at the valence-band top, the formation energy is 4.16 eV at a charge of +1. By these runs that charge is never stable, and in a larger cell the defect may not keep it.", "The remaining notes are on the crystal's structure and ground state.", "At its size, the gap in r²SCAN is typically 20 to 40% too narrow, by our tests, and can be under half the real one."]}, "run_times": {"this_property": ["Our DFT code, r²SCAN single point (10 atoms, 49 k-points): 11 s on 4 vCPUs (AMD EPYC).", "Our DFT code, HSE06 single point (10 atoms, 100 k-points): 47 min on 16 vCPUs (AMD EPYC).", "Our DFT code, r²SCAN single point with band energies (10 atoms, 100 k-points, bands at 4 k-points): 13 s on 4 vCPUs (AMD EPYC).", "Our DFT code, r²SCAN DFPT Γ-point phonons, permittivity and Born charges with their ground state (10 atoms, 121 k-points, 484-point k-mesh for the density and further k-points of its own for the field's response): 3.7 min on 16 vCPUs (AMD EPYC).", "pydefect, finite-size charge corrections, 7 runs: 2 s each on 4 vCPUs, summing to 14 s.", "Its runs, timed or not, include those on the perfect crystal, and any on an element, but not those behind its hull of competing phases."]}}